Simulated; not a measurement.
{"formula": "MgPd3Sn3", "space_group": "R-3", "property": "Mössbauer parameters", "of": {"nucleus": "119Sn"}, "method": {"name": "r²SCAN", "program": "dft", "known_error": "In our tests its isomer shifts missed 27 measured ones by 0.12 mm/s on average, and its splittings were typically a quarter off, and too large for tin(II)."}, "notes": ["The parameters are for atoms at rest. Velocities are for the γ ray of 23.87 keV. The splitting has the sign of eQVzz, for the excited level's tabulated quadrupole moment Q of −132 mb (Stone, IAEA, INDC(NDS)-0833, 2021).", "The isomer shift is against CaSnO₃ or SnO₂, from the density at the nucleus by a straight line that is fitted to the measured shifts of 27 sites. How well it ranks similar crystals hasn't been tested.", "Spin–orbit coupling is left out, which can move the gradients at and beside Sn. In our tests it moved some heavy elements' by next to nothing, and Bi's in Bi₂Se₃ by over half."], "structure": {"cell": {"a": 7.878, "c": 16.112}, "sites": [["Mg", "6c", 0, 0, 0.1676], ["Pd", "18f", 0.0017, 0.3427, 0.4458], ["Sn", "18f", 0.0048, 0.3195, 0.6119]], "relaxed_in": "r²SCAN", "starting_structure": "a calculated one from the Alexandria database"}, "values": {"sites": {"Sn": {"isomer_shift_mm_per_s": 1.85, "quadrupole_splitting_mm_per_s": 1.26, "Vzz_1e21_V_per_m2": -14.4, "asymmetry": 0.55, "Vzz_axis": "along c (towards a neighbouring Pd)"}}}, "ground_state": {"method": "r²SCAN", "program": "dft", "energy_above_hull_meV_per_atom": 45, "magnetic_order": "none"}, "notes_on_the_results": {"notes": ["By Löwdin's projections, Sn's valence shell holds 1.46 s and 2.78 p electrons, of which the p orbital along the axis of Vzz holds 1.03 electrons, and the two across it 0.87 each on average. These counts move charge from anions to cations, so they compare only between sites with like neighbours, and to about 0.03 electron. In our tests an imbalance of under 0.2 electron followed the gradient poorly. In a few test crystals an s electron was worth about +3.6 mm/s of shift, and a p electron −0.4."]}, "run_times": {"this_property": ["r²SCAN single point with electric field gradients, 2 runs (14 atoms): 15 s (324 k-points) and 22 s (640 k-points) on 16 vCPUs (Intel Xeon).", "r²SCAN single point (14 atoms, 324 k-points): 24 s on 16 vCPUs (Intel Xeon).", "Together these used 16 vCPU-minutes."]}}